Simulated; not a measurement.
{"fragment": "AlI3", "formula": "AlI3", "covered_by": "Ir*, 16 in the cell, or 15.6 a nm²", "face": "IrAl(110)", "about": "Part of a network of reactions for the thermal atomic layer deposition of IrAl on itself. The slab was cut from the crystal at rev-vdW-DF2's lattice (a = 3.006 Å), and is 6.5 Å thick, with its lowest 50% of atoms held and Al and Ir outermost. In rev-vdW-DF2 it had the lowest surface energy, by only 1 to 3%, of 8 endings of 5 low-index faces that aren't polar, each in its smallest cell, at chemical potentials midway between those of the film's equilibria with its two neighbouring solids. In rev-vdW-DF2's tests of this slab with Cl, CO and an adatom, a finer k-mesh than the energies' moved an energy of adsorption by up to 0.04 eV (2.2%), a wider cell (where the site was the same) by 0.02 eV (1.0%), and more held layers by 0.08 eV (4.1%), where the percentages are of those energies' mean size.", "method": "Plane-wave PAW DFT in our DFT code. rev-vdW-DF2 made the structures and vibrations, from starts that learned potentials proposed, and r²SCAN+rVV10, optB88-vdW and RPBE are single points on those structures. optB88-vdW is close kin to rev-vdW-DF2, so their agreement shows little. RPBE has no dispersion, so it binds large fragments too weakly, to the slab and to each other. A star marks what is adsorbed. Energies are electronic, with no zero-point energy unless they say so. PET-MAD ran with D3 dispersion. The slab is Al32Ir32, with its lowest 32 atoms held, in a cell of 1.02 nm² by 25 Å, with a dipole correction. Its k-mesh is 2×2 shifted for structures and 3×3 for energies, which are extrapolated from a Gaussian smearing of 0.2 eV. Each energy had a search for lower electronic states. rev-vdW-DF2's also tested for a magnet, and the other methods have spin only where it found one. In a bond or a structure the slab's atoms are marked (s) and the layer's (l), and z is from the slab's highest atom under the layer alone. Atoms count as bonded within 1.22 times the sum of their covalent radii plus 0.1 Å, and hollows of different stacking aren't told apart. Wavenumbers are with the slab held still, so by the reduced mass the stretch of a bond to one of its atoms is too low, by up to about half where that atom is much the lighter. The layer is held still too, so the stretch of a heavy atom's bond to one of its light atoms can be several times too low. The layer serves as the surface. Its atoms stay near their places in the lowest arrangement found in which all touch the slab, and none of the slab's moves by over about 1.8 Å. Each energy is taken against that layer alone. Whatever the equation names is added to the whole layer. Whether such a layer would form, or last at a process's temperature, isn't tested here.", "the_layer_alone_in_rev-vdW-DF2": {"copies_by_their_bonds": {"Ir to 1 Al and 2 Ir": 4, "Ir to 2 Al and 2 Ir": 4, "Ir to 2 Al and 1 Ir": 4, "Ir to 1 Al and 1 Ir": 4}, "contacts_of_bonding_length_between_copies": {"Ir–Ir": 44}}, "known_errors": ["Against 9 binding energies of H, O and small molecules on Ru, Rh and Ir, derived from measurements, the mean absolute error was 0.33 eV (29% of the mean size) in rev-vdW-DF2, 0.49 (43%) in r²SCAN+rVV10, 0.33 (29%) in optB88-vdW and 0.29 (25%) in RPBE. In rev-vdW-DF2, all of them were too strong. RPBE's error is mostly that of NH₃ and two alkanes, which it binds too weakly or not at all. In rev-vdW-DF2, 7 differences between them of over 0.2 eV (0.61 on average) were 25% off, and 100% had the right sign. So rev-vdW-DF2 missed our pass mark (0.2 eV and 25%, with differences under 50% off and 85% right in sign). Trends between faces are barely tested. No measured case had a halogen, a precursor or a large ligand, or was on Mo or a compound.", "In all 26 whole reactions that were checked against tabulated enthalpies (of metal halides, carbonyls and RuO₄), all four methods put the way from the gaseous precursor to the film too far uphill, by a mean 1.6 to 1.9 eV a molecule (47% to 57% of the mean size). Their spread doesn't show this error, and how it's shared among the steps is unknown.", "That check is of clean faces. Among spectators only two values were checked, water's binding among O on Ru and CO's barrier to burning among O on Rh (with 0.44 of a layer, against the measured 0.5), and the mean absolute error was 0.18 eV (20% of the mean size) in rev-vdW-DF2, 0.33 (37%) in r²SCAN+rVV10, 0.18 (21%) in optB88-vdW and 0.27 (30%) in RPBE. These are too few for a pass.", "A lower arrangement may exist. A fragment that is no step's reactant has seldom had such a start.", "Of 161 random states and tops on covered faces, a search twice as long from another seed found one lower by over 0.1 eV for 29 (18%), by 1.12 eV at most, and only a higher one for 25. It found one for 1 of the 2 that had none.", "In 14 random cases with no spin in the narrower cells, VASP's r²SCAN+rVV10 gave the saddles' heights over their two ends within 0.008 eV of this program's on average (1.0% of their mean size), and 0.04 eV at worst."], "search": "The learned potential PET-MAD relaxed 112 starts, and then 64 changes to the lowest. The starts brought the free molecule down onto the layer, and as that could bond its centre to the surface, 48 more were docked. Another learned potential relaxed the lowest again, with more starts. DFT relaxed 6 of the proposed structures.", "reaction": "AlI3(g) → AlI3*", "its_energy_eV": {"covered": {"rev-vdW-DF2": -3.73, "r²SCAN+rVV10": -4.19, "optB88-vdW": -3.65, "RPBE": -1.9, "range": "2.29 eV, 68% of their mean size (0.54 eV without RPBE)", "signs": "agree"}}, "in_rev-vdW-DF2": {"bonded": "Al to 2 Ir; I to 1 Ir (×2); I to 3 Ir", "bonds_to_the_slab_Å": {"Al1–Ir(l)": [2.38, 2.42], "I2–Ir(l)": [2.86], "I3–Ir(l)": [2.74], "I4–Ir(l)": [2.68, 2.72, 2.8]}, "own_bonds_Å": {"Al1–I2": 2.58, "Al1–I3": 2.67}, "bader_charge_e": 1.11, "bader_charges_e": {"Al1": 1.98, "I2": -0.48, "I3": -0.41, "I4": 0.02}, "work_function_eV": {"the_layer_alone": 5.6, "with_it": 4.61}, "wavenumbers_cm-1": "25 34 35 57 60 77 82 111 121 245 278 374", "structure_Å": "Al1 0.00 0.00 4.07; I2 -2.25 0.67 5.14; I3 2.48 0.38 5.00; I4 -0.20 -3.27 4.32; Ir(l) -0.12 -1.58 2.24; Ir(l) 0.31 1.23 2.04; Ir(l) -2.32 1.18 2.34; Ir(l) 2.86 1.19 2.41; Ir(l) -1.53 -4.07 2.10; Ir(l) 1.16 -3.99 1.98"}, "notes": ["So that value says nothing of the layer's effect, and isn't given."], "doubts": ["Some of these results are doubtful; see the notes after them."], "notes_on_the_results": {"doubts": ["In rev-vdW-DF2 2 of 6 starts of AlI3* didn't stay as they were. The lowest of those became AlI* + 2 I*, 0.54 eV below the given state, which may be short-lived.", "On PET-MAD 82 of 112 starts of AlI3* broke up, so it may split as it lands. Its state is only the lowest that stayed whole."]}, "run_times": ["a search for a fragment's layers with the learned potential PET-MAD (84 atoms): 1,103 s on 16 vCPUs (AMD EPYC).", "anneals by molecular dynamics, and relaxations with a learned potential, and not DFT (80 atoms): 140 s on one shared H100.", "relaxations with a learned potential, and not DFT, 2 runs (80 to 84 atoms): 1 to 30 s each on one shared H100.", "rev-vdW-DF2 relaxation of a slab in our DFT code, 9 runs (80 to 84 atoms): 90 to 336 s each on 16 vCPUs (AMD EPYC, Intel Xeon).", "rev-vdW-DF2 single point on a slab in our DFT code, with a search for lower electronic states, 5 runs (80 to 84 atoms): 41 to 529 s each on 16 vCPUs (AMD EPYC, Intel Xeon).", "a search for a fragment's poses with the learned potential PET-MAD (84 atoms): 635 s on 16 vCPUs (AMD EPYC).", "r²SCAN+rVV10 single point on a slab in our DFT code, with a search for lower electronic states, 2 runs (80 to 84 atoms): 112 to 116 s each on 16 vCPUs (AMD EPYC).", "optB88-vdW single point on a slab in our DFT code, with a search for lower electronic states, 2 runs (80 to 84 atoms): 98 to 170 s each on 16 vCPUs (Intel Xeon).", "RPBE single point on a slab in our DFT code, with a search for lower electronic states, 2 runs (80 to 84 atoms): 39 to 56 s each on 16 vCPUs (AMD EPYC).", "rev-vdW-DF2 force constants of an adsorbate by finite differences in our DFT code (84 atoms): 627 s on 16 vCPUs (Intel Xeon)."]}